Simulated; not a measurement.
{"formula": "RbCu2TaTe4", "space_group": "Ama2", "property": "Seebeck coefficient against doping and temperature", "of": {"carriers": "electrons"}, "method": {"name": "Boltzmann equation at a constant relaxation time, on r²SCAN's bands with spin–orbit coupling and without rVV10", "program": "The DFT code and BoltzTraP2 26.3.1", "known_error": "In our only tests with gaps over 1 eV in r²SCAN, on three oxides and TiCoSb, whose gaps reach 2.2 eV, it fell short of all 14 measured coefficients, typically by a third. Our checks add no k-points between the lines that a note describes, so a value can occasionally be off by several times what they show, above all where many bands cross near an edge, as in a supercell."}, "notes": ["Each mass is that of one parabolic band with as many electrons and the same conductivity or Seebeck coefficient. Those are of the electrons alone, and count the undoped crystal's own among them.", "The values without an axis are for grains of all orientations side by side.", "While one sign of carrier conducts, the coefficient depends on how the relaxation time changes with energy, and not on its length. The second set of values has scattering in proportion to the density of states, which in doped crystals missed measurements by more, nearly always falling short, and sometimes had the wrong sign.", "The highest power factor is sought among the dopings of 10¹⁷ to 10²¹ per cm³ that give the coefficient the carriers' own sign, and leave the Fermi level within 0.5 eV of the gap.", "Doping only moves the Fermi level in the static crystal's bands, which is crude at 10²¹ per cm³. Phonon drag and polarons are left out, and whether the crystal can be so doped or so heated isn't calculated.", "The remaining notes are on the crystal's structure and ground state.", "r²SCAN+rVV10 puts Cu's and Ag's filled d levels too high, so such a compound's gap is typically 0.6 to 1.1 eV too narrow, and can close."], "caution": "Some of these results are doubtful; see the notes after them.", "structure": {"cell": {"a": 8.153, "b": 20.351, "c": 5.95}, "sites": [["Rb", "4b", 0.25, 0.186, 0], ["Cu", "4a", 0, 0, 0.2538], ["Cu", "4b", 0.25, 0.396, 0.2438], ["Ta", "4b", 0.25, 0.3957, 0.7435], ["Te", "4b", 0.25, 0.2907, 0.491], ["Te", "4b", 0.25, 0.5018, 0.4845], ["Te", "8c", 0.0123, 0.1052, 0.4985]], "relaxed_in": "r²SCAN+rVV10", "starting_structure": "a calculated one from the Materials Project"}, "values": {"net_doping_per_cm3": [1e+18, 1e+19, 1e+20, 1e+21], "seebeck_coefficient_microvolt_per_K": {"300 K": [-665, -468, -278, -108], "600 K": [-741, -543, -345, -148], "900 K": [-695, -571, -373, -173]}, "seebeck_coefficient_with_scattering_by_density_of_states_microvolt_per_K": {"300 K": [-574, -377, -193, -89], "600 K": [-695, -497, -303, -131], "900 K": [-534, -541, -346, -154]}, "seebeck_coefficient_by_axis_microvolt_per_K": {"a": {"300 K": [-712, -514, -319, -122], "600 K": [-758, -559, -360, -154], "900 K": [-648, -574, -376, -171]}, "b": {"300 K": [-618, -420, -228, -63], "600 K": [-696, -498, -301, -112], "900 K": [-662, -540, -344, -151]}, "c": {"300 K": [-663, -466, -276, -111], "600 K": [-744, -546, -348, -153], "900 K": [-733, -576, -378, -178]}}, "conductivity_over_relaxation_time_1e18_per_ohm_m_s": {"300 K": [0.011, 0.11, 1.0, 9.4], "600 K": [0.009, 0.09, 0.89, 8.2], "900 K": [0.0081, 0.076, 0.75, 6.9]}, "conductivity_over_relaxation_time_by_axis_1e18_per_ohm_m_s": {"a": {"300 K": [0.0079, 0.079, 0.83, 9.7], "600 K": [0.0086, 0.086, 0.87, 8.6], "900 K": [0.0084, 0.077, 0.76, 7.2]}, "b": {"300 K": [0.0071, 0.07, 0.65, 3.8], "600 K": [0.0041, 0.04, 0.39, 2.9], "900 K": [0.0031, 0.029, 0.28, 2.3]}, "c": {"300 K": [0.017, 0.17, 1.6, 15], "600 K": [0.014, 0.14, 1.4, 13], "900 K": [0.013, 0.12, 1.2, 11]}}, "undoped_seebeck_coefficient_microvolt_per_K": {"600 K": 564, "900 K": 366}, "undoped_seebeck_coefficient_with_scattering_by_density_of_states_microvolt_per_K": {"600 K": 951, "900 K": 613}, "undoped_seebeck_coefficient_by_axis_microvolt_per_K": {"a": {"600 K": 809, "900 K": 542}, "b": {"600 K": 560, "900 K": 377}, "c": {"600 K": 224, "900 K": 107}}, "undoped_conductivity_over_relaxation_time_1e18_per_ohm_m_s": {"600 K": 3.3e-05, "900 K": 0.0036}, "undoped_conductivity_over_relaxation_time_by_axis_1e18_per_ohm_m_s": {"a": {"600 K": 5e-05, "900 K": 0.0055}, "b": {"600 K": 1.5e-05, "900 K": 0.0014}, "c": {"600 K": 3.5e-05, "900 K": 0.0038}}, "undoped_carriers_of_each_sign_per_cm3": {"600 K": 960000000000000.0, "900 K": 1.3e+17}, "fermi_level_above_the_conduction_band_bottom_eV": {"300 K": [-0.13, -0.07, 0.0, 0.09], "600 K": [-0.32, -0.2, -0.08, 0.06], "900 K": [-0.53, -0.35, -0.17, 0.03]}, "conductivity_mass_in_electron_masses": {"300 K": [2.7, 2.7, 2.7, 3.0], "600 K": [3.1, 3.1, 3.2, 3.4], "900 K": [3.7, 3.7, 3.7, 4.1]}, "seebeck_mass_in_electron_masses": {"300 K": [3.8, 3.8, 3.9, 4.0], "600 K": [3.4, 3.4, 3.4, 3.0], "900 K": [2.8, 2.8, 2.8, 2.5]}, "highest_power_factor_over_relaxation_time_1e10_W_per_m_K2_s": {"300 K": 12, "600 K": 19, "900 K": 21}, "doping_at_that_power_factor_per_cm3": {"300 K": 5e+20, "600 K": 7e+20, "900 K": 8e+20}, "seebeck_coefficient_at_that_power_factor_microvolt_per_K": {"300 K": -153, "600 K": -182, "900 K": -190}, "gap_of_these_bands_eV": 1.29}, "ground_state": {"method": "r²SCAN+rVV10", "program": "dft", "energy_above_hull_meV_per_atom": 0, "magnetic_order": "none"}, "notes_on_the_results": {"notes": ["The undoped crystal's own electrons and holes change the coefficient by 10 μV/K or more up to 10¹⁸ per cm³ at 900 K, and the second set's often at heavier doping and lower temperature too. Those values hang on the gap, and on giving electrons and holes the same relaxation time. r²SCAN usually makes a gap too narrow. HSE06 gives these bands a gap of 1.70 eV.", "The bands have a gap of 1.29 eV, against a gap of 1.37 eV without spin–orbit coupling.", "Within 0.3 eV of their bottom, the conduction bands have minima at a point near k = (0.12, 1, 0) (one valley, in one spin–orbit branch), at the zone-boundary point k = (0, 1, 0) (one valley, in one spin–orbit branch, 0.02 eV higher), at a point near k = (0.06, 0.06, 0.47) (one valley, in one spin–orbit branch, 0.04 eV higher), at the zone-boundary point k = (0, 0.5, 0.5) (one valley, in one spin–orbit branch, 0.05 eV higher) and further off at other points. Here k is in the reciprocal axes of the conventional cell. Valleys with a barrier of under 15 meV between them count as one. Where the coupling parts the spins, a valley that is named for a point may lie beside it. Where two bands cross, the interpolation can make the crossing look like a valley.", "The sums count the calculated bands' states within 1.2 eV of the band edges, with BoltzTraP2's limit on the Fermi function's argument (fd._FD_XMAX) set to 60. For the second set, our script finds the mean squared velocity at each energy in bins of 0.005 meV, on up to eight randomly shifted k-meshes.", "BoltzTraP2 interpolated the bands from 597 k-points that symmetry leaves distinct, and misses further points near the edges by about 2 meV. The crystal's lattice planes lie up to 10.2 Å apart, so each k-point near a band edge was put on a line of 16 across the zone, at right angles to those planes. As a check, the sums were repeated with lines of half as many, and with a Fourier series that is smoother from one line to the next, each time with other random shifts. That changes the given tables of Seebeck coefficients and conductivities by 3% or less, with a coefficient's size taken as at least 86 μV/K and at most 500.", "The undoped values hang on the gap, and the coefficient above all on the assumption that electrons and holes have the same relaxation time. At 600 K they hold only for a perfect crystal, since a real one's defects can outnumber so few carriers. At 300 K so few carriers cross the gap that they aren't given."]}, "run_times": {"this_property": ["r²SCAN single point, 2 runs (16 atoms): 28 s (24 k-points) and 57 s (80 k-points) on 4 vCPUs (AMD EPYC).", "r²SCAN single point with band energies, 2 runs (16 atoms, 24 k-points): 35 s (bands at 55 k-points) and 37 s (bands at 64 k-points) on 16 vCPUs (AMD EPYC).", "r²SCAN+SOC single point with band energies, 3 runs (16 atoms, 24 k-points): from 66 s (bands at 24 k-points) to 4.2 min (bands at 121 k-points) on 16 vCPUs (Intel Xeon), summing to 7.4 min.", "r²SCAN+SOC single point with band energies, 3 runs (16 atoms, 24 k-points, bands at 142 k-points): 3.4 to 7.8 min each on 16 vCPUs (Intel Xeon), summing to 16 min.", "BoltzTraP2, band interpolation and Boltzmann transport, 3 runs (16 atoms, 32 bands): from 18 s (323 irreducible k-points) to 28 s (597 irreducible k-points) on 4 vCPUs (AMD EPYC), summing to 74 s.", "BoltzTraP2, band interpolation and search for valleys (16 atoms, 32 bands, 177 irreducible k-points): 4 s on 4 vCPUs (Intel Xeon).", "Together these used 6.7 vCPU-hours."]}}